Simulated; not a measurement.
{"formula": "V3Ir2Pt", "space_group": "Imma", "property": "magnetic ordering temperature, exchange couplings and magnons", "method": {"name": "r²SCAN linear response, with a classical Monte Carlo", "program": "The DFT code and UppASD 6.0.2"}, "notes": ["The spins are turned slightly, with all the electrons free to relax, and the energy is mapped on E = −Σ J e·e over pairs of unit vectors, so a positive J favours parallel spins.", "The model leaves out anisotropy, which can hold a collinear order against a small gain.", "The Curie–Weiss temperature is much rougher than an ordering temperature, and can have the wrong sign where couplings compete.", "A coupling's neighbours are the number of such pairs that an atom of its first site has, on average.", "An element's sites are numbered as they come in the structure.", "The values leave out spin–orbit coupling.", "The remaining notes are on the crystal's structure and ground state.", "r²SCAN can give a metal moments that are too large, or that the real one lacks, and can choose the wrong order."], "structure": {"cell": {"a": 3.866, "b": 7.42, "c": 11.578}, "sites": [["V", "4a", 0, 0, 0], ["V", "8h", 0, 0.0081, 0.3355], ["Ir", "4e", 0, 0.25, 0.1652], ["Ir", "4e", 0, 0.25, 0.5029], ["Pt", "4e", 0, 0.25, 0.832]], "relaxed_in": "r²SCAN", "starting_structure": "a calculated one from the Alexandria database"}, "values": {"curie_temperature_K": null, "mean_field_temperature_K": null, "curie_weiss_temperature_K": -185, "model_keeps_the_order": false, "magnon_bandwidth_meV": null, "mean_spins_with_what_they_induce_μB": {"V1": 0.5, "V2": 0.79}, "chief_couplings": [{"pair": "V1–V2", "distance_Å": 2.71, "neighbours": 2, "spins": "opposed", "J_meV": -4.9}, {"pair": "V1–V2", "distance_Å": 2.71, "neighbours": 2, "spins": "parallel", "J_meV": -2.7}, {"pair": "V1–V2", "distance_Å": 5.48, "neighbours": 4, "spins": "half opposed", "J_meV": -4.5}, {"pair": "V2–V2", "distance_Å": 2.77, "neighbours": 2, "spins": "opposed", "J_meV": -6.1}, {"pair": "V2–V2", "distance_Å": 3.59, "neighbours": 0.5, "spins": "parallel", "J_meV": -3.2}, {"pair": "V2–V2", "distance_Å": 3.59, "neighbours": 0.5, "spins": "parallel", "J_meV": -1.7}, {"pair": "V2–V2", "distance_Å": 3.81, "neighbours": 1, "spins": "opposed", "J_meV": -1.2}, {"pair": "V2–V2", "distance_Å": 3.83, "neighbours": 0.5, "spins": "parallel", "J_meV": 0.22}, {"pair": "V2–V2", "distance_Å": 3.83, "neighbours": 0.5, "spins": "parallel", "J_meV": 0.07}, {"pair": "V2–V2", "distance_Å": 3.87, "neighbours": 1, "spins": "parallel", "J_meV": -7.1}, {"pair": "V2–V2", "distance_Å": 3.87, "neighbours": 1, "spins": "parallel", "J_meV": -5.0}, {"pair": "V2–V2", "distance_Å": 5.44, "neighbours": 2, "spins": "opposed", "J_meV": -11.1}, {"pair": "V2–V2", "distance_Å": 5.44, "neighbours": 2, "spins": "parallel", "J_meV": 0.9}, {"pair": "V2–V2", "distance_Å": 8.2, "neighbours": 2, "spins": "parallel", "J_meV": 5.8}, {"pair": "V2–V2", "distance_Å": 8.2, "neighbours": 2, "spins": "parallel", "J_meV": 1.9}, {"pair": "V1–V1", "distance_Å": 3.71, "neighbours": 1, "spins": "parallel", "J_meV": -0.34}, {"pair": "V1–V1", "distance_Å": 3.71, "neighbours": 1, "spins": "parallel", "J_meV": -0.24}, {"pair": "V1–V1", "distance_Å": 3.87, "neighbours": 2, "spins": "parallel", "J_meV": -3.9}]}, "ground_state": {"method": "r²SCAN", "program": "dft", "energy_above_hull_meV_per_atom": 32, "magnetic_order": "ferrimagnetic", "kind_of_order_is_decided_in_this_method": false}, "notes_on_the_results": {"notes": ["In this calculation it is a metal.", "All of one atom's couplings add up to: V1 +9.98, V2 +44.5 meV. In such a sum each counts as positive where it favours this order. The model fades them out between 12 and 24 Å, and each sum is of the faded ones, though the chief couplings are given whole. Couplings that aren't listed change these sums markedly. Pairs that the crystal's symmetry relates have different couplings in this order, which no Heisenberg model on a rigid lattice would give. The couplings are therefore averaged, and then add up to: V1 +1.11, V2 +40.0 meV. In the model, parallel spins lie 38 meV per spin above this order, with the structure held.", "Cooled in UppASD, the model ends in a spiral or canted state, 9.9 meV per spin below this order. That gain is 42.2% of the cooled state's energy. In that state the V2–V2 pairs at 3.87 Å that are parallel in this order have a mean cosine of −0.94, and the V1–V2 pairs at 5.48 Å that are parallel in this order have a mean cosine of −0.94. That is for the averaged couplings. With those that were calculated, a small turn lowers this order's energy markedly, so a canted state or another order may lie lower.", "In a classical Monte Carlo (UppASD) the cooled state orders at 128 K, against 190 K in mean field. Since that state isn't the collinear order that was calculated, neither of its temperatures is given as a value. Couplings from small turns may not hold so far from the calculated order, so they suggest only that turning some spins would lower it. In one direction its order has next to no stiffness, since its layers or chains are hardly coupled or since couplings cancel, and a lone layer or chain of such spins never quite orders. So the Monte Carlo's figure is only an estimate: the temperature at which the order spreads across the finite sample that was simulated, or across one of its layers. Whether and where the real crystal orders would depend on its anisotropy and on quantum fluctuations, which are left out. In a ferrimagnet the Curie–Weiss temperature describes only the susceptibility far above the transition, and says little about the transition itself.", "The response is on a k-mesh of 675 points, with a smearing of 0.1 eV.", "A metal's distant couplings converge slowly. In our test on 142 metals of up to 16 atoms, by the force theorem, a k-mesh 1.5 times as fine, with the couplings faded out by 36 Å, changed the mean-field temperature by a median 1%. It changed those stiffnesses and magnon speeds that we would give as values by a median 3%, and one in ten by over 14%, and it reversed the order's stability against small turns in 9 of the metals."]}, "run_times": {"this_property": ["r²SCAN single point (12 atoms, 96 k-points, spin-polarised, light settings): 27 s on 4 vCPUs (Intel Xeon).", "r²SCAN single point with exchange couplings (12 atoms, 675 k-points, spin-polarised): 38 min on 60 vCPUs (Intel Xeon).", "UppASD, classical Heisenberg Monte Carlo temperature scan with the model's ground state (6 spins and 6,276 couplings per cell, supercells of some thousands of spins): 23 min on 4 vCPUs (AMD EPYC).", "Together these used 40 vCPU-hours."]}}